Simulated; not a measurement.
{"formula": "KVO(PO4)", "space_group": "Pna2_1", "property": "relaxed structure and formation energy", "method": {"name": "r²SCAN+U (U = 1 eV on V)", "program": "dft", "known_error": "On oxides and halides with a U in our tests, it missed measured formation enthalpies by 0.03 eV per atom and volumes by 1% on average. Its competing phases and elements may have used any of our builds. Put on one zero, their energies agreed within 0.13 meV per atom in nine of ten, but about one magnetic run in fifty ended in another state."}, "notes": ["A learned potential took the relaxation's first steps, and DFT finished it. No distortion of lower symmetry was looked for, except any that an order of spins or orbitals brings, so the crystal may be unstable against one.", "The hull is built from a list of measured and predicted phases of these elements, in the same method. Most of those were relaxed by a learned potential and then loosely by DFT, which in a few left the potential's cell as it was.", "The energies of the metals with a U, and of O₂, F₂ and Cl₂, each have a shift that is fitted to measured formation enthalpies.", "A label such as K1 counts that element's sites, in the structure's order.", "The formation energy is relative to bcc K, V's fitted energy, black P (measured enthalpies usually start from red P or else from white P, which lies higher) and O₂'s fitted energy.", "Our list of phases has no other structure of this formula, so none was compared.", "In our tests on six oxides and oxyhalides of Ti or V with one d electron, the gap in r²SCAN with a U was 0.1 to 0.7 eV too narrow in three, but about 0.8 too wide in the three whose measured gaps are only 0.1 to 0.2 eV.", "r²SCAN+U can choose the wrong magnetic order, or give one to a crystal that really has none.", "A U can give moments to a compound with one d electron that really has none, as it does the metal SrVO₃, and VO₂, whose ions really pair."], "caution": "Some of these results are doubtful; see the notes after them.", "values": {"formation_energy_eV_per_atom": -2.589, "energy_above_hull_meV_per_atom": 0, "band_gap_eV": 1.28, "gap_is_direct": true, "least_direct_gap_eV": 1.28, "density_g_per_cm3": 3.13, "volume_Å3_per_atom": 13.34, "magnetic_order": "ferromagnetic", "kind_of_order_is_decided_in_this_method": false, "net_moment_μB_per_formula_unit": 1.0, "dimensions_of_bonding": 3, "is_polar": true, "nearest_neighbours_Å": {"P–O": 1.53, "V–O": 1.67, "K–O": 2.69}, "neighbours": {"K1": "9 O at 2.69 to 3.14 Å [2 more O at 3.70 to 3.81 Å]", "K2": "9 O (8 at 2.69 to 3.01 and 1 at 3.53 Å) [1 more O at 3.74 Å]", "V1 and V2": "6 O (1 at 1.67 to 1.68 and 5 at 1.95 to 2.10 Å) [VO₆ octahedron, uneven bonds, angles 80 to 101°]", "P1 and P2": "4 O at 1.53 to 1.55 Å", "O1, O2, O4, O6, O9 and O10": "1 P at 1.53 to 1.55 Å, 1 V at 1.95 to 2.07 Å (P–O–V 128 to 134°) and 2 K at 2.69 to 2.98 Å", "O3": "1 P at 1.53 Å, 1 V at 1.99 Å (P–O–V 135°) and 1 K at 3.14 Å", "O5": "1 P at 1.53 Å, 1 V at 1.97 Å (P–O–V 136°) and 1 K at 3.53 Å", "O7": "2 V at 1.67 and 2.10 Å (136° apart) and 2 K at 2.74 and 3.08 Å", "O8": "2 V at 1.68 and 1.99 Å (138° apart) and 2 K at 2.80 and 3.01 Å"}, "shortest_distances_of_other_pairs_Å": {"K–P": 3.28, "V–V": 3.42, "K–V": 3.58, "K–K": 3.82}, "lowest_mixture_of_other_formulas": [{"formula": "KVP2O7", "space_group": "P2_1/c", "share_of_atoms": 0.458, "formation_energy_eV_per_atom": -2.606, "structure_is_from": "the Materials Project"}, {"formula": "K2V3O8", "space_group": "P4bm", "share_of_atoms": 0.271, "formation_energy_eV_per_atom": -2.456, "structure_is_from": "the Materials Project"}, {"formula": "K2VO(P2O7)", "space_group": "P4bm", "share_of_atoms": 0.271, "formation_energy_eV_per_atom": -2.568, "structure_is_from": "the Materials Project"}], "energy_above_that_mixture_meV_per_atom": -34}, "measured": ["Measured at an unlisted temperature: a = 12.764 Å, b = 6.365 Å and c = 10.515 Å (Acta Crystallographica C 47, 1138, 1991; COD 1001464). The relaxed volume is 0.1% smaller. In the measured cell, the relaxed fractional coordinates put every atom within 0.08 Å of its measured place.", "The measured magnetic order is antiferromagnetic, doubling the 6.4 Å axis, at 1.5 K, by neutron diffraction, on a powder (Mukharjee et al., arXiv:2109.06840, 2021).", "The measured Néel temperature is about 2.7 K, from the specific heat, on a polycrystal (Mukharjee et al., arXiv:2109.06840, 2021).", "A real order can be non-collinear, or repeat over a longer distance than any of the few arrangements that are calculated.", "Measured: volume 13.35 Å³/atom (diffraction)."], "structure": {"cell": {"a": 12.765, "b": 6.371, "c": 10.496}, "sites": [["K", "4a", 0.1044, 0.2035, 0], ["K", "4a", 0.1243, 0.7787, 0.2551], ["V", "4a", 0.1258, 0.4945, 0.5655], ["V", "4a", 0.2473, 0.7712, 0.8128], ["P", "4a", 0.0027, 0.3333, 0.3039], ["P", "4a", 0.1807, 0.9976, 0.5499], ["O", "4a", 0.0094, 0.5262, 0.6843], ["O", "4a", 0.0179, 0.4788, 0.4188], ["O", "4a", 0.0929, 0.8103, 0.8203], ["O", "4a", 0.1008, 0.1957, 0.2831], ["O", "4a", 0.1112, 0.188, 0.5793], ["O", "4a", 0.1109, 0.8063, 0.5228], ["O", "4a", 0.2193, 0.5403, 0.6735], ["O", "4a", 0.2261, 0.4545, 0.4227], ["O", "4a", 0.2447, 0.4538, 0.1626], ["O", "4a", 0.2463, 0.5339, 0.9341]], "relaxed_in": "r²SCAN+U (U = 1 eV on V)", "before_relaxation": {"source": "a measured one from the Crystallography Open Database", "space_group": "Pna2_1", "cell": {"a": 12.764, "b": 6.365, "c": 10.515}, "sites": [["K", "4a", 0.1029, 0.2057, 0], ["K", "4a", 0.1194, 0.7812, 0.2538], ["V", "4a", 0.1242, 0.4962, 0.5706], ["V", "4a", 0.2484, 0.775, 0.8178], ["P", "4a", 0.0028, 0.3319, 0.3085], ["P", "4a", 0.1805, 0.9976, 0.5543], ["O", "4a", 0.0092, 0.5278, 0.6889], ["O", "4a", 0.0182, 0.4768, 0.4227], ["O", "4a", 0.0931, 0.8109, 0.8253], ["O", "4a", 0.1009, 0.195, 0.2872], ["O", "4a", 0.1104, 0.1866, 0.5828], ["O", "4a", 0.1119, 0.8054, 0.5257], ["O", "4a", 0.2202, 0.5334, 0.6744], ["O", "4a", 0.2272, 0.4605, 0.4238], ["O", "4a", 0.2443, 0.4521, 0.1655], ["O", "4a", 0.2474, 0.5373, 0.9383]]}}, "notes_on_the_results": {"notes": ["Through its 6 O, each V shares corners with 2 V (V–O–V 136 to 138°) and 4 P. Through its 4 O, each P shares corners with 4 V. That count leaves out K.", "The relaxed crystal is itself among the listed phases, one from the Materials Project, and the Materials Project or the COD lists a sample in its space group.", "The magnetic order is undecided, since the lowest states are too close to rank with confidence.", "The gap depends on the order: in r²SCAN+U and on the same k-points, another state, with opposed spins and no net moment, has a gap that is 0.09 eV wider.", "Occupations of the d shells' natural orbitals, out of 1 for each spin, with U = 1 eV on V: V1, majority 0.97, 0.36, 0.27, 0.25, 0.24 and minority 0.31, 0.24, 0.20, 0.19, 0.09; V2, majority 0.99, 0.36, 0.28, 0.25, 0.24 and minority 0.30, 0.25, 0.19, 0.18, 0.09.", "The electrons with a U may settle in several states, and this is the lowest that a search found in this cell.", "The band gap is direct, at Γ. Both edges of the gap belong to the majority spin."]}, "run_times": {"relaxation_and_ground_state": ["The learned potential PET-OMat, first guess at the structure, which DFT may not use (64 atoms): 13 s on 4 vCPUs (Intel Xeon).", "r²SCAN+U single point, 58 runs (spin-polarised): from 15 s (64 atoms, 8 k-points, light settings) to 4.0 min (64 atoms, 54 k-points) on 16 vCPUs, summing to 37 min.", "r²SCAN+U single point (64 atoms, 12 k-points, light settings): 53 s on 4 vCPUs (Intel Xeon).", "r²SCAN+U search for the lowest filling of the orbitals, 2 runs (64 atoms, 4 k-points, spin-polarised, light settings): 2.2 to 5.0 min each on 4 vCPUs (Intel Xeon).", "r²SCAN+U relaxation (64 atoms, 12 k-points, spin-polarised, 8 steps): 3.6 min on 16 vCPUs (Intel Xeon).", "r²SCAN+U single point with band energies, 2 runs (64 atoms, 54 k-points, spin-polarised): 89 s (bands at 14 k-points) and 2.5 min (bands at 39 k-points) on 16 vCPUs (AMD EPYC).", "Together these used 13 vCPU-hours."]}}